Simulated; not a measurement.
{"formula": "MnNi5", "space_group": "Amm2", "property": "plasma frequency and Fermi velocity", "method": {"name": "r²SCAN", "program": "The DFT code and BoltzTraP2 26.3.1", "known_error": "In our tests on 28 metals, its plasma frequencies missed the measured ones by 13% in the median and were mostly too high, most of all in the magnets Fe and FeSn, at 1.7 and 2.6 times the measured."}, "notes": ["BoltzTraP2 interpolated the bands from 518 irreducible k-points. The sums over the Fermi surface are at 300 K, without spin–orbit coupling. The plasma frequency is Drude's, unscreened. All electrons are taken to have one mean free path λ, which isn't calculated. Correlations that make electrons heavier are left out.", "These are the figures of the magnetic order that is given, and can change much with that order.", "The remaining notes are on the crystal's structure and ground state.", "r²SCAN can give a metal moments that are too large, or that the real one lacks, and can choose the wrong order."], "caution": "The crystal's structure or ground state is in some doubt; see the notes after the results.", "values": {"plasma_frequency_eV": 5.65, "rms_fermi_velocity_1e5_m_per_s": 3.9, "resistivity_times_mean_free_path_1e-16_ohm_m2": 8.19, "lowest_plasma_frequency_eV": 5.17, "highest_plasma_frequency_eV": 6.37, "resistivity_times_mean_free_path_along_best_axis_1e-16_ohm_m2": 5.8, "resistivity_times_mean_free_path_along_worst_axis_1e-16_ohm_m2": 11.9, "spin_polarisation_of_current_percent": 60}, "structure": {"cell": {"a": 4.048, "b": 2.542, "c": 12.86}, "sites": [["Mn", "2a", 0, 0, 0], ["Ni", "2a", 0, 0, 0.3315], ["Ni", "2a", 0, 0, 0.6689], ["Ni", "2b", 0.5, 0, 0.1163], ["Ni", "2b", 0.5, 0, 0.444], ["Ni", "2b", 0.5, 0, 0.782]], "relaxed_in": "r²SCAN", "starting_structure": "a calculated one from the Alexandria database"}, "ground_state": {"method": "r²SCAN", "program": "dft", "energy_above_hull_meV_per_atom": 87, "magnetic_order": "ferromagnetic"}, "notes_on_the_results": {"notes": ["The plasma frequency is 6.37 eV along b, 5.32 along c and 5.17 along a, with a root mean square of 5.65.", "The resistivity times λ is 5.80 × 10⁻¹⁶ Ω m² along b, 9.12 along a and 11.9 along c, with a harmonic mean of 8.19.", "The mean plasma frequency is 5.05 eV for the majority spin and 2.52 eV for the minority spin, which add in squares. In these sums the two spins have 0.15 and 0.74 states per eV and atom, with root-mean-square velocities of 8.59 and 1.91 × 10⁵ m/s. With one relaxation time, the current's spin polarisation is 60%, in favour of the majority spin.", "The remaining notes are on the crystal's structure and ground state.", "Another structure of this formula, one from Alexandria in space group Cmmm, lies 81 meV per atom below the crystal."]}, "run_times": {"this_property": ["r²SCAN single point with band energies, 3 runs (6 atoms, 1,280 k-points, spin-polarised): from 21 s (bands at 197 k-points) to 35 s (bands at 518 k-points) on 16 vCPUs (AMD EPYC), summing to 85 s.", "BoltzTraP2, band interpolation and Boltzmann transport, 2 runs (6 atoms, 16 bands): 45 s (197 irreducible k-points) and 53 s (518 irreducible k-points) on 4 vCPUs (AMD EPYC).", "Together these used 29 vCPU-minutes."]}}